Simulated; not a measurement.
{"reaction": "[MoO₂F(OH)(H₂O)₂] + HF ⇌ [MoO₂F₂(H₂O)₂] + H₂O", "what": "Exchange of hydroxide, oxide or water for HF, to give Mo(VI) with 2 × fluoride, at a net charge of 0", "ligand": {"name": "fluoride", "as_a_neutral_molecule": "HF", "SMILES_without_its_movable_protons,_and_with_its_donors_numbered": "[F-:1]"}, "about": "An equilibrium in water at 25 °C and infinite dilution, of the sort that decides what wet etches, cleans and polishes dissolve and keep in solution. A complex here has one central atom, and is given in its lowest form found, with whatever number of bound waters that has. Ions and ligands are crossed to fill series, so many of these species would really precipitate, polymerise or react further, or form too slowly to be seen, and none of that is considered.", "series": ["Exchange of hydroxide, oxide or water for HF, to give M(VI) with 2 × fluoride, at a net charge of 0", "Exchange of hydroxide, oxide or water for L, with a charge of 0, to give Mo(VI) with 2 × L, at a net charge of 0", "Exchange of hydroxide, oxide or water for HF, to give Mo(VI) with n × fluoride, at a net charge of 0", "Exchange of hydroxide, oxide or water for HF, to give Mo(VI) with 2 × fluoride, at a net charge of q"], "method": {"solvent": "There are two models of the water, both inside a continuum. The fuller one gives each solute 12 explicit outer waters, beyond any that are bound to its centre. The other has no outer waters. The continuum has no hydrogen bonds, and hydrates small or highly charged ions too weakly, so without outer waters a reaction that neutralises charge is often too favourable by many powers of ten.", "structures": "The learned potential OrbMol-v2, with a cheap continuum and corrections from DFT, searched the number of bound waters, the donors, the protons' places, the shape and the conformation. The lowest forms were then relaxed in B3LYP-D4 by PySCF, in C-PCM water with SMD's radii, with def2-SVP on H to F, def2-TZVP on heavier atoms (less the main groups' f functions), and diffuse functions on N, chalcogens and halogens. They were ranked by their free energy in ωB97M-V, the main method, less 8 kJ/mol for each bound water, which is our estimate of its gain from outer waters. The lowest was given outer waters, as were any close second and any likely form with one or two more bound waters, which may last only among outer ones. The lowest of those was then taken, by that method and the potential's vibrations, or by DFT's own where those were in doubt. It's used in every method. The model with no outer waters uses the form from which that cluster was begun, which needn't be its own lowest. Except under its clusters, a species is described below as it is with no outer waters.", "outer_waters": "The learned potential searched about 250 arrangements of the outer waters on that form, and B3LYP-D4 relaxed the whole of the likeliest cluster in which the solute keeps its protons and ligands. Its vibrations are from one-sided differences of DFT's forces, less the potential's estimate of their anharmonic error. A solute X has the chemical potential of X(H₂O)₁₂, less that of (H₂O)₁₂ at a twelfth of the liquid's concentration. One minimum so stands for the liquid's many arrangements. Bound waters may come off as it relaxes, which leaves more than 12 outer ones, and those further ones are subtracted at water's own chemical potential. The solute's conformation isn't searched again among the waters, so it may keep an inner hydrogen bond that they would really open. A free ligand, or an ion with only water's ligands, usually has the mean of two or three independent searches. Any CCSD(T) value with outer waters is ωB97M-V's, plus what CCSD(T) changes in the reaction without them, in which each proton is for this counted as H₃O⁺ less H₂O. There is none if a species has another form among the waters.", "free_energies": "All methods share the terms for nuclear motion: a rigid rotor with B3LYP-D4's unscaled harmonic vibrations, from differences of its forces, with Grimme's free-rotor entropy for modes under about 100 cm⁻¹. Small imaginary wavenumbers, which waters' nearly free turns often give, count as real. The terms include the spin's multiplicity and the symmetry number, which for a complex and its clusters is that of its donors on the nearest ideal polyhedron, halved if it's chiral and its ligand isn't. A linear complex has the whole molecule's, if that is larger. Other forms, conformers and orbital degeneracy aren't counted. Solutes are at 1 mol/L, and water is the pure liquid.", "stand_ins": "So it searched again, with a closed-shell element standing in for the centre, for the outer waters of [MoO₂F(OH)(H₂O)₂], and for the outer waters of [MoO₂F₂(H₂O)₂]. DFT relaxed both results with the real element, and the second was taken if it was clearly lower or a new form.", "energies": "Final energies are single points by PySCF, in the def2-TZVPD basis with density fitting, in SMD's continuum of water at 25 °C, with SMD18's radii for Br and I and at least 2 Å for each metal. Elements past Kr have def2's scalar-relativistic core potentials, and there is no other relativity, no spin–orbit coupling and no counterpoise correction. The second continuum is C-PCM, with 1.2 times the van der Waals radii (1.32 Å for H, and at least 2.4 Å for metals) and no surface tensions. The values in a vacuum are on the same structures. There most ions with two or more negative charges don't bind their last electrons, which only the basis holds in. CCSD(T) is a composite estimate of its basis limit in a vacuum, with ωB97M-V's solvation energy added: Hartree–Fock in quadruple zeta, MP2's correlation extrapolated from triple and quadruple zeta (both by PySCF), and Psi4's DLPNO-CCSD(T) less its local MP2 in triple zeta, with its normal cut-offs, but for a tight one on pairs and looser ones on triples. The bases are jun-cc-pV(n+d)Z for H, B to F and Al to Cl, cc-pwCVnZ for the d block, and aug-cc-pwCVnZ less its highest diffuse shell for the heavier p block, with core potentials from Cu on. The d block's outer cores and the heavier p block's d shells are correlated, and other cores are frozen. On 14 small reactions of ours, the local approximation was 0.014 eV (0.6% of their mean size) from canonical CCSD(T) on average, and at most 0.04 eV (3%), and bound every complex a little too weakly. The local approximation can err more for a metal's oxo ions than for other species. On seven such reactions it was within 0.04 eV of canonical CCSD(T) for four, and off by 1.0, 2.2 and 2.3 powers of ten for the rest, the last being for HMnO₄'s pKa with no outer waters, which it puts at −2.0 against the canonical −4.3 (about 50% off).", "water": "With outer waters, a water molecule's chemical potential is the step from (H₂O)₁₂ to (H₂O)₁₃, by the means of about 16 searches of each. Without them, it's that of one molecule in the continuum, at 55.34 mol/L.", "properties": "Charges, spins and Wiberg's bond orders are of ωB97M-V's orbitals in SMD, in intrinsic atomic orbitals that are built on the free atoms' Hartree–Fock orbitals. The frontier levels are that calculation's too, where the lowest empty one is often a diffuse state, and the dipole is about the centre of mass.", "tests": "Of 464 species that were searched again with twice the starts, 13 came out over 14 kJ/mol lower with outer waters, which is 2.5 powers of ten in a constant, and 13 as much higher. The largest fall was 25 kJ/mol. Of 925 searches of outer waters on ions that had several, 1 ended over 25 kJ/mol above their middle one, or the lower of two. Such a stray is left out, but wouldn't be noticed in a complex with a ligand, which nearly always has only one. In 189 reactions with no outer waters, ωB97M-V/def2-QZVPPD was 2.9 kJ/mol from the main method on average (4.2% of their free energies' mean size). In 189 reactions with no outer waters, ωB97M-V by Psi4 was 0.9 kJ/mol from the main method on average (1.3% of their free energies' mean size).", "runs": "The runs below include those on rival forms, whose warnings needn't apply to the forms that are used."}, "results": [{"model": "with 12 outer waters", "equation": "[MoO₂F(OH)(H₂O)₂] + HF ⇌ [MoO₂F₂(H₂O)₂] + H₂O", "known_error": "We found too few measured constants of this sort to check it. As a rough guide, this is the check of our binding constants. Against 553 binding constants that were measured, or follow from measured constants, ωB97M-V's values with 12 outer waters were 2.5 powers of ten off on average (50% of their mean size), with a mean error of +1.8.", "scatter": "Independent searches of one solute's outer waters scatter by about 6 kJ/mol, which here is a standard deviation of about 1.5 in the value.", "log₁₀ K of exchange": {"ωB97M-V": 2.3, "PBE0-D3(BJ)": 0.5, "r²SCAN-D4": 0.8, "CCSD(T)": 2.2}, "agreement": "The 4 methods agree in sign, and span 1.8, or 78% of ωB97M-V's value. They share the structures and the model of the water, whose errors aren't in that spread."}, {"model": "with no outer waters", "equation": "[MoO₂F(OH)(H₂O)₂] + HF ⇌ [MoO₂F₂(H₂O)₂] + H₂O", "known_error": "We found too few measured constants of this sort to check it. As a rough guide, this is the check of our binding constants. Against 553 binding constants that were measured, or follow from measured constants, ωB97M-V's values with no outer waters were 9.3 powers of ten off on average (185% of their mean size), with a mean error of +9.3.", "log₁₀ K of exchange": {"ωB97M-V": 5.6, "PBE0-D3(BJ)": 5.0, "r²SCAN-D4": 5.7, "LC-ωPBE-D3(BJ)": 6.0, "CCSD(T)": 5.5}, "agreement": "The 5 methods agree in sign, and span 1.0, or 18% of ωB97M-V's value. They share the structures and the model of the water, whose errors aren't in that spread.", "in_another_continuum": {"ωB97M-V in C-PCM": 5.1}}], "free_energy's_parts_kJ_per_mol": {"ωB97M-V energy in a vacuum": -47.6, "ωB97M-V SMD solvation": 3.6, "B3LYP-D4 nuclear motion, with spin and symmetry": 12.0, "total with no outer waters": -32.0, "ωB97M-V change to the model with outer waters": 19.0, "total with 12 outer waters": -13.0}, "species": [{"species": "[MoO₂F(OH)(H₂O)₂]", "spin": "singlet", "coordination_number": 6, "shape": "distorted octahedral", "opposite_each_other": ["H₂O and O", "H₂O and O"], "bonds_to_the_centre": [{"donor": "F", "B3LYP-D4_lengths_Å": [1.928], "ωB97M-V_bond_orders": [0.55]}, {"donor": "O", "B3LYP-D4_lengths_Å": [1.698, 1.701], "ωB97M-V_bond_orders": [1.76, 1.73]}, {"donor": "OH", "B3LYP-D4_lengths_Å": [1.909], "ωB97M-V_bond_orders": [0.78]}, {"donor": "H₂O", "B3LYP-D4_lengths_Å": [2.352, 2.382], "ωB97M-V_bond_orders": [0.19, 0.17]}], "ωB97M-V_charges_e": {"Mo": 1.93, "F": -0.58, "O, on average": -0.6, "OH": -0.4, "H₂O, on average": 0.13}, "most_positive_proton": {"on": "O", "ωB97M-V_charge_e": 0.435, "B3LYP-D4_bond_length_Å": 0.972}, "ωB97M-V_levels_eV": {"highest filled": -11.153, "lowest empty": 0.109}, "ωB97M-V_dipole_D": 12.56, "ωB97M-V_SMD_solvation_energy_kJ_per_mol": -141.4, "CCSD_T1_diagnostic": 0.0228, "B3LYP-D4_zero_point_energy_kJ_per_mol": 185.5, "symmetry_number": 1, "searched": {"relaxations by the learned potential": 264, "constitutions ranked by DFT": 12, "forms that DFT began to relax": 6}, "other_forms": [{"form": "[MoO₂F(OH)(H₂O)]", "spin": "singlet", "shape": "trigonal bipyramidal", "donors": {"F": 1, "O": 2, "OH": 1, "H₂O": 1}, "free_energy_above_it_with_no_outer_waters_kJ_per_mol": {"ωB97M-V": 7.9, "PBE0-D3(BJ)": 3.5, "r²SCAN-D4": 10.7, "LC-ωPBE-D3(BJ)": 5.1}}, {"form": "[MoO₂F(OH)]", "spin": "singlet", "shape": "tetrahedral", "donors": {"F": 1, "OH": 1, "O": 2}, "free_energy_above_it_with_no_outer_waters_kJ_per_mol": {"ωB97M-V": 7.9, "PBE0-D3(BJ)": 0.3, "r²SCAN-D4": 14.6, "LC-ωPBE-D3(BJ)": 1.9}}], "its_clusters_with_outer_waters": [{"hydrogen_bonds_given_to_the_outer_waters": 5, "hydrogen_bonds_taken_from_them": 4, "ωB97M-V_charge_on_them_e": 0.21, "B3LYP-D4_bonds_to_the_centre_Å": {"F": [1.939], "O": [1.704, 1.711], "OH": [1.893], "H₂O": [2.303, 2.347]}, "ωB97M-V_chemical_potential_less_that_with_no_outer_waters_kJ_per_mol": -0.4}]}, {"species": "HF", "spin": "singlet", "most_positive_proton": {"on": "F", "ωB97M-V_charge_e": 0.511, "B3LYP-D4_bond_length_Å": 0.936}, "ωB97M-V_most_negative_donor's_charge_e": -0.51, "ωB97M-V_levels_eV": {"highest filled": -14.327, "lowest empty": 2.126}, "ωB97M-V_dipole_D": 2.17, "ωB97M-V_SMD_solvation_energy_kJ_per_mol": -17.9, "CCSD_T1_diagnostic": 0.01, "B3LYP-D4_zero_point_energy_kJ_per_mol": 23.4, "symmetry_number": 1, "searched": {"relaxations by the learned potential": 88, "constitutions ranked by DFT": 1, "forms that DFT began to relax": 1}, "its_clusters_with_outer_waters": [{"hydrogen_bonds_given_to_the_outer_waters": 1, "hydrogen_bonds_taken_from_them": 2, "ωB97M-V_charge_on_them_e": 0.17, "ωB97M-V_chemical_potential_less_that_with_no_outer_waters_kJ_per_mol": -12.1}, {"hydrogen_bonds_given_to_the_outer_waters": 1, "hydrogen_bonds_taken_from_them": 1, "ωB97M-V_charge_on_them_e": 0.16, "ωB97M-V_chemical_potential_less_that_with_no_outer_waters_kJ_per_mol": -9.1}, {"hydrogen_bonds_given_to_the_outer_waters": 1, "hydrogen_bonds_taken_from_them": 2, "ωB97M-V_charge_on_them_e": 0.17, "ωB97M-V_chemical_potential_less_that_with_no_outer_waters_kJ_per_mol": -8.6}]}, {"species": "[MoO₂F₂(H₂O)₂]", "spin": "singlet", "coordination_number": 6, "shape": "distorted octahedral", "opposite_each_other": ["H₂O and O", "H₂O and O"], "bonds_to_the_centre": [{"donor": "F", "B3LYP-D4_lengths_Å": [1.904, 1.906], "ωB97M-V_bond_orders": [0.6, 0.59]}, {"donor": "O", "B3LYP-D4_lengths_Å": [1.692, 1.693], "ωB97M-V_bond_orders": [1.79, 1.79]}, {"donor": "H₂O", "B3LYP-D4_lengths_Å": [2.322, 2.357], "ωB97M-V_bond_orders": [0.2, 0.18]}], "ωB97M-V_charges_e": {"Mo": 1.98, "F, on average": -0.55, "O, on average": -0.57, "H₂O, on average": 0.13}, "most_positive_proton": {"on": "O", "ωB97M-V_charge_e": 0.439, "B3LYP-D4_bond_length_Å": 0.972}, "ωB97M-V_levels_eV": {"highest filled": -11.383, "lowest empty": -0.14}, "ωB97M-V_dipole_D": 11.1, "ωB97M-V_SMD_solvation_energy_kJ_per_mol": -124.9, "CCSD_T1_diagnostic": 0.0226, "B3LYP-D4_zero_point_energy_kJ_per_mol": 156.8, "symmetry_number": 2, "searched": {"relaxations by the learned potential": 264, "constitutions ranked by DFT": 16, "forms that DFT began to relax": 6}, "other_forms": [{"form": "[MoO₂F₂(H₂O)]", "spin": "singlet", "shape": "trigonal bipyramidal", "donors": {"F": 2, "O": 2, "H₂O": 1}, "free_energy_above_it_with_no_outer_waters_kJ_per_mol": {"ωB97M-V": 14.9, "PBE0-D3(BJ)": 10.2, "r²SCAN-D4": 17.0, "LC-ωPBE-D3(BJ)": 11.3}}], "B3LYP-D4_harmonic_wavenumbers_cm⁻¹": "93 95 138 160 161 202 212 223 262 278 281 291 366 394 474 573 577 604 611 938 1005 1576 1583 3742 3744 3817 3818", "B3LYP-D4_atoms_Å": "Mo 0.000 0.000 0.000; F 0.289 -1.870 -0.228; F 0.604 1.781 -0.299; O -1.603 0.121 -0.529; O -0.108 0.038 1.689; O 2.313 -0.199 0.054; O 0.561 -0.059 -2.289; H 2.691 -1.031 -0.276; H 2.834 0.513 -0.354; H 0.039 -0.687 -2.815; H 1.490 -0.251 -2.500", "its_clusters_with_outer_waters": [{"hydrogen_bonds_given_to_the_outer_waters": 4, "hydrogen_bonds_taken_from_them": 4, "ωB97M-V_charge_on_them_e": 0.18, "B3LYP-D4_bonds_to_the_centre_Å": {"F": [1.901, 1.905], "O": [1.701, 1.702], "H₂O": [2.287, 2.291]}, "ωB97M-V_chemical_potential_less_that_with_no_outer_waters_kJ_per_mol": -0.4}], "the_first_cluster's_B3LYP-D4_atoms_Å": "Mo 0.000 0.000 0.000; F 0.289 -1.883 -0.026; F 0.597 1.789 -0.232; O -1.437 0.006 -0.912; O -0.516 0.176 1.611; O 2.172 -0.265 0.664; O 1.132 -0.066 -1.990; H 2.639 -0.966 0.124; H 2.742 0.543 0.657; H 1.217 -0.967 -2.397; H 2.055 0.332 -1.995; O -1.462 -2.432 -2.676; H -1.562 -1.588 -2.197; H -1.912 -2.288 -3.523; O 2.574 4.315 -0.229; H 1.738 4.496 0.281; H 3.116 5.111 -0.130; O 2.706 1.948 3.372; H 2.589 0.980 3.510; H 3.075 2.010 2.466; O 3.245 -2.247 -0.783; H 4.059 -2.008 -1.252; H 2.593 -2.439 -1.490; O 3.681 2.016 0.675; H 4.635 2.131 0.801; H 3.326 2.893 0.368; O 0.105 2.707 2.989; H -0.273 1.910 2.577; H 1.049 2.458 3.160; O 0.019 2.074 -3.432; H -0.064 1.863 -4.374; H 0.322 1.239 -3.010; O 2.386 3.489 -2.906; H 2.341 3.845 -1.990; H 1.502 3.095 -3.087; O 0.274 4.697 1.137; H 0.190 3.985 1.825; H 0.234 5.531 1.627; O 3.506 1.111 -2.094; H 3.709 1.329 -1.163; H 3.196 1.973 -2.469; O 2.230 -0.812 3.404; H 3.012 -1.349 3.604; H 2.199 -0.762 2.423; O 1.270 -2.609 -2.857; H 0.281 -2.674 -2.854; H 1.545 -2.760 -3.774"}], "run_times": ["a search by a learned potential (OrbMol-v2, with a cheap continuum), with single points by B3LYP-D4 in C-PCM water in PySCF, 4 runs (2 to 15 atoms): 18 to 106 s each on 8 vCPUs (AMD EPYC, Intel Xeon).", "relaxation of the likeliest forms by B3LYP-D4 in C-PCM water, in PySCF, 3 runs (11 to 12 atoms): 111 to 262 s each on 8 vCPUs (AMD EPYC, Intel Xeon).", "a search by a learned potential (OrbMol-v2, with a cheap continuum), with single points and forces by B3LYP-D4 in C-PCM water in PySCF, 2 runs (14 to 15 atoms): 126 to 150 s each on 8 vCPUs (AMD EPYC).", "relaxation of the likeliest forms by B3LYP-D4 in C-PCM water, in PySCF, 2 runs (2 to 3 atoms): 16 to 17 s each on 4 vCPUs (AMD EPYC).", "vibrations by B3LYP-D4 in C-PCM water, in PySCF, 8 runs (2 to 12 atoms): 5 to 414 s each on 4 vCPUs (AMD EPYC, Intel Xeon).", "def2-TZVPD single points in PySCF, in four functionals in SMD water, and in ωB97M-V also in C-PCM and a vacuum, 9 runs (2 to 12 atoms): 9 to 329 s each on 4 vCPUs (AMD EPYC, Intel Xeon).", "a search for forms with more bound waters by a learned potential (OrbMol-v2, with a cheap continuum), with single points by B3LYP-D4 in C-PCM water in PySCF, 2 runs (14 to 15 atoms): 33 to 38 s each on 8 vCPUs (AMD EPYC, Intel Xeon).", "a search of outer waters by a learned potential (OrbMol-v2, with a cheap continuum), 5 runs (38 to 48 atoms): 374 to 890 s each on 32 vCPUs (AMD EPYC, Intel Xeon).", "relaxation with outer waters by B3LYP-D4 in C-PCM water, in PySCF, 7 runs (38 to 48 atoms): 313 to 797 s each on 16 vCPUs (AMD EPYC, Intel Xeon).", "a search of outer waters by a learned potential (OrbMol-v2, with a cheap continuum), with a closed-shell stand-in for the centre, 2 runs (47 to 48 atoms): 1,062 to 1,336 s each on 32 vCPUs (AMD EPYC).", "vibrations with outer waters by B3LYP-D4 in C-PCM water, in PySCF, 7 runs (38 to 48 atoms): 856 to 1,582 s each on 32 vCPUs (AMD EPYC, Intel Xeon).", "def2-TZVPD single points in PySCF, in three functionals in SMD water, 2 runs (47 to 48 atoms): 947 to 991 s each on 16 vCPUs (AMD EPYC).", "def2-TZVPD single points in PySCF, in three functionals in SMD water, 3 runs (38 atoms): 551 to 857 s each on 8 vCPUs (AMD EPYC, Intel Xeon)."]}